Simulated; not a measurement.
{"formula": "LaCo4Zn8", "space_group": "I4/mmm", "property": "magnetocrystalline anisotropy and orbital moments", "method": {"name": "r²SCAN with spin–orbit coupling, in the projected form, by second variation, summed by tetrahedra, without the spins' canting", "program": "dft", "known_error": "On 20 ferromagnetic metals in our tests, given their measured structures and orders, it had the measured easy direction for 16 and the anisotropy constant within a factor of two for 10, but another order can reverse its sign. r²SCAN has no unique form for spins that can tilt. On 60 random magnets with small cells, in the DFT code but with smearing, older PAW data and coarser k-meshes, the spin–orbit part in its multicollinear form, which we trust less, differed from the projected form's by a median of 21%, and had the other sign for 6."}, "notes": ["These values belong to the calculated collinear order, which may well not be the real one, and another order would have others.", "The anisotropy is for 0 K, and includes the dipolar energy. We haven't tested the orbital moments against measurements.", "The remaining notes are on the crystal's structure and ground state.", "r²SCAN puts the magnetic metals Cr, Fe and Co too low in energy beside many of their compounds, so one that has been made can seem unstable, most of all where that element is among its competing phases.", "r²SCAN can give a metal moments that are too large, or that the real one lacks, and can choose the wrong order."], "caution": "Some of these results are doubtful; see the notes after them.", "values": {"anisotropy_constant_MJ_per_m3": 0.1, "anisotropy_energy_meV_per_magnetic_atom": 0.03, "easy_axis": "c", "direction_is_clear_of_the_k_point_error": true, "orbital_moments_μB": {"spins along c": {"Co": 0.078}, "spins along a": {"Co": 0.073}}}, "structure": {"cell": {"a": 8.836, "c": 4.836}, "sites": [["La", "2a", 0, 0, 0], ["Co", "8f", 0.25, 0.25, 0.25], ["Zn", "8i", 0.351, 0, 0], ["Zn", "8j", 0.2613, 0.5, 0]], "relaxed_in": "r²SCAN", "starting_structure": "a calculated one from the Alexandria database"}, "ground_state": {"method": "r²SCAN", "program": "dft", "energy_above_hull_meV_per_atom": 65, "magnetic_order": "antiferromagnetic", "kind_of_order_is_decided_in_this_method": false}, "notes_on_the_results": {"notes": ["In the calculated order, spins are parallel out to 2.42 Å, and opposed in all of the Co–Co pairs at 4.42 Å and in none at 4.84 Å. The real crystal's pattern can be another.", "Spin–orbit coupling is added to the collinear state by second variation. In r²SCAN the spin moments within atomic spheres are Co ±1.63 μB.", "The easy axis is c. Spins at right angles to it, along a, cost 0.0303 meV per magnetic atom more, so K = 0.103 MJ/m³, to within about 0.022 from the k-points and how they are summed.", "In meV per magnetic atom, the energy along a less that along c is made of −0.0149 from spin–orbit coupling in second variation with smearing, +0.0130 from removing the smearing and +0.0322 from the dipolar fields between the atoms (without a sample's shape). Half the change in each element's spin–orbit energy is La +0.0151, Co −0.0592, Zn +0.0256. That splits what two elements cause together equally between them, and would add up to the first part if second order were exact. The shares leave out what removing the smearing adds, so they are at best a rough guide to which element causes the anisotropy.", "Orbital moments are means over a site's atoms, projected on orthogonalised (Löwdin) atomic orbitals, in second variation, and positive where parallel to the atom's spin.", "The elements' parts nearly cancel, so second variation may be far off a self-consistent result.", "The dipolar part is summed over the spin density of the run without spin–orbit coupling. It leaves out each atom's field on itself, taking an atom to be all the points that lie nearest to it. With touching spheres as the atoms, it would be +0.0317 meV per magnetic atom, in place of +0.0322.", "In its projected form, r²SCAN sees the spin density only along the direction that is being tested, so a tilt of the spins away from that direction has no exchange field. Symmetry lets the spins cant when they lie along some of these directions. The projected form leaves out the energy of that canting, which can exceed the whole anisotropy, and reverse its sign.", "The finest k-mesh has 2,880 points. The directions' energies are summed on it by tetrahedra, which have no smearing but converge more slowly with the k-mesh. The density, the spin and orbital moments and the elements' shares have a Gaussian smearing of 0.1 eV. The PAW data and the cutoff, of 561 eV, are the defaults of the DFT code.", "The remaining notes are on the crystal's structure and ground state.", "The magnetic order is undecided, since the lowest states are too close to rank with confidence.", "Against the structure on which the magnetic orders were first compared, the lowest one's relaxation shifts atoms by up to 0.06 Å."]}, "run_times": {"this_property": ["r²SCAN single point (13 atoms, 360 k-points, spin-polarised): 40 s on 8 vCPUs (Intel Xeon).", "NumPy and SciPy, dipolar sum over the spin density: 6 s on 8 vCPUs (Intel Xeon).", "r²SCAN single point with force-theorem magnetic anisotropy, continued from the converged state (13 atoms, 360 k-points, 2,880-point k-mesh for the non-self-consistent bands, spin-polarised): 5.2 min on 8 vCPUs (Intel Xeon).", "Together these used 47 vCPU-minutes."]}}